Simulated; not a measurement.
{"formula": "ScAu3", "space_group": "I4/mmm", "property": "band gap", "method": {"name": "HSE06, without phonons or spin–orbit coupling", "program": "dft", "known_error": "In our tests HSE06 closed several narrow gaps, of up to 0.3 eV, and an optical one of 0.75 eV. A zero can also be false where the real crystal has a lower symmetry."}, "structure": {"cell": {"a": 4.227, "c": 8.042}, "sites": [["Sc", "2a", 0, 0, 0], ["Au", "2b", 0, 0, 0.5], ["Au", "4d", 0, 0.5, 0.25]], "relaxed_in": "r²SCAN", "starting_structure": "a calculated one from the Alexandria database"}, "values": {"band_gap_eV": 0.0, "band_gap_with_spin_orbit_eV": null}, "ground_state": {"method": "r²SCAN", "program": "dft", "energy_above_hull_meV_per_atom": 50, "band_gap_eV": 0.0, "band_gap_with_spin_orbit_eV": 0.0, "magnetic_order": "none"}, "notes_on_the_results": {"notes": ["HSE06 with spin–orbit coupling wasn't run, since so plain a metal would have no gap with it either.", "The remaining notes are on the crystal's structure and ground state.", "Another structure of this formula, one built by analogy with a form of LuAu₃, in space group Pmmn, lies 40 meV per atom below the crystal."]}, "run_times": {"this_property": ["HSE06 single point with band energies (4 atoms, 245 k-points, bands at 9 k-points): 13 s on 16 vCPUs (Intel Xeon)."]}}